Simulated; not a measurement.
{"formula": "K4Cd2SnGe", "space_group": "Amm2", "property": "band gap", "method": {"name": "HSE06, without phonons or spin–orbit coupling, but for the values that name the coupling", "program": "dft", "known_error": "In our tests on 27 semiconductors to which it gave under 1 eV, HSE06 missed the measured gap by 0.2 eV on average."}, "notes": ["The change that spin–orbit coupling makes to the gap is from HSE06 made self-consistent with it.", "Coordinates of k are in the reciprocal axes of the conventional cell."], "values": {"band_gap_eV": 0.33, "gap_type": "indirect", "valence_top_at": "zone-boundary point k = (0, 1, 0)", "conduction_bottom_at": "Γ", "least_direct_gap_eV": 0.66, "least_direct_gap_at": "zone-boundary point k = (0, 1, 0)", "band_gap_with_spin_orbit_eV": 0.34, "least_direct_gap_with_spin_orbit_eV": 0.66}, "structure": {"cell": {"a": 6.376, "b": 10.737, "c": 8.363}, "sites": [["K", "4d", 0, 0.1686, 0], ["K", "4e", 0.5, 0.1739, 0.2821], ["Cd", "4c", 0.2574, 0, 0.6558], ["Sn", "2a", 0, 0, 0.3883], ["Ge", "2b", 0.5, 0, 0.9067]], "relaxed_in": "r²SCAN", "starting_structure": "a calculated one from the Open Quantum Materials Database"}, "ground_state": {"method": "r²SCAN", "program": "dft", "energy_above_hull_meV_per_atom": 2, "band_gap_eV": 0.2, "band_gap_with_spin_orbit_eV": 0.2, "magnetic_order": "none"}, "run_times": {"this_property": ["HSE06 single point with band energies, 3 runs (8 atoms): from 16 s (3×3×3 k-mesh, bands at 1 k-point) to 44 s (75 k-points, bands at 5 k-points) on 16 vCPUs (Intel Xeon), summing to 1.7 min.", "HSE06+SOC single point with band energies (8 atoms, 3×3×3 k-mesh, bands at 1 k-point): 2.0 min on 16 vCPUs (Intel Xeon).", "Together these used 59 vCPU-minutes."]}}